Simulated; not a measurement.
{"formula": "TaOF3", "space_group": "Cmcm", "property": "effective masses", "method": {"name": "r²SCAN+rVV10 without spin–orbit coupling or phonons, as the bare bands' conductivity masses, averaged over each edge's carriers at 300 K", "program": "The DFT code and BoltzTraP2 26.3.1", "known_error": "In our tests against HSE06 with spin–orbit coupling, r²SCAN's mean masses were 8% off for the electrons of 12 semiconductors and 13% off for the holes of nine, which were mostly too light."}, "notes": ["The layers lie in the bc plane.", "A carrier's mass is the harmonic mean over directions.", "The distance to the next band is the least at one k-point, among the states within 0.1 eV of the edge.", "Spin–orbit coupling on its heavy atoms can change the masses markedly.", "Values are capped at 50 mₑ. A heavier mass is only rough, and the interpolation's noise can make it far too light.", "Coordinates of k are in the reciprocal axes of the conventional cell.", "The remaining notes are on the crystal's structure and ground state.", "In a wide-gap oxide of Ti, V, Nb, Ta, Mo or W, the gap in r²SCAN+rVV10 is typically 0 to 15% below the measured edge of absorption, by our tests."], "values": {"electron_mass_mₑ": 0.65, "electron_masses_by_direction_mₑ": {"along c": 0.35, "along b": 0.58, "along a": "over 50"}, "electron_mass_within_layers_mₑ": 0.44, "electron_density_of_states_mass_mₑ": 1.9, "effective_density_of_conduction_states_at_300_K_per_cm3": 6.7e+19, "conduction_bottom_at": "zone-boundary point k = (1, 0, 0)", "distance_to_the_next_conduction_band_eV": 1.22, "hole_mass_mₑ": 1.4, "hole_masses_by_direction_mₑ": {"along c": 0.57, "along b": 3.0, "along a": 42}, "hole_mass_within_layers_mₑ": 0.96, "hole_density_of_states_mass_mₑ": 3.1, "effective_density_of_valence_states_at_300_K_per_cm3": 1.4e+20, "valence_top_at": "zone-boundary point k = (1, 0, 0)", "distance_to_the_next_valence_band_eV": 0.39}, "structure": {"cell": {"a": 8.191, "b": 5.57, "c": 5.6}, "sites": [["Ta", "4c", 0, 0.2239, 0.25], ["O", "4a", 0, 0, 0], ["F", "4b", 0, 0.5, 0], ["F", "8g", 0.2245, 0.2899, 0.25]], "relaxed_in": "r²SCAN+rVV10", "starting_structure": "a calculated one from the Open Quantum Materials Database"}, "ground_state": {"method": "r²SCAN+rVV10", "program": "dft", "energy_above_hull_meV_per_atom": 0, "magnetic_order": "none"}, "notes_on_the_results": {"notes": ["Electrons, whose edge lies at the zone-boundary point k = (1, 0, 0): 0.35 mₑ along c, 0.58 along b and 93 along a, with a harmonic mean of 0.65. Within the layers the mass runs from 0.35 mₑ along c to 0.58 along b, with a harmonic mean of 0.44. Their density-of-states mass, with all bands and valleys, is 1.93 mₑ. At the edge's own wavevector, the next band lies 1.30 eV higher. Among the states within 0.1 eV of the edge, that vertical distance falls to about 1.22 eV."]}, "run_times": {"this_property": ["r²SCAN+rVV10 single point with band energies (10 atoms, 72 k-points, bands at 80 k-points): 8 s on 4 vCPUs (AMD EPYC).", "r²SCAN+rVV10 single point with band energies, 5 runs (10 atoms, 72 k-points): from 4 s (bands at 254 k-points) to 7 s (bands at 320 k-points) on 16 vCPUs (AMD EPYC), summing to 27 s.", "BoltzTraP2, band interpolation and Boltzmann transport (10 atoms, 3 bands, 760 irreducible k-points): 38 s on 4 vCPUs (AMD EPYC).", "Together these used 10 vCPU-minutes."]}}